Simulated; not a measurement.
{"formula": "La4RhPt2", "space_group": "C2/m", "property": "optical response and colour of a metal", "method": {"name": "r²SCAN", "program": "dft", "known_error": "In our tests on 21 metals, its reflectance near 633 nm missed the measured one by 4 percentage points in the median, but by 19 to 28 in copper, TiN and AuAl₂, and in an earlier test by 38 in VN."}, "notes": ["The spectrum is that of independent particles, without local fields or spin–orbit coupling. The free electrons' damping isn't calculated, but taken as 0.1 eV. The transitions between bands are smeared by 0.1 eV, and their lifetimes, which would smooth peaks and dips, are left out.", "A reflectance is a flat surface's at normal incidence, and the colour is that of its mirror reflection in daylight. They and ε are means over polarisations. The film is free-standing and has that mean ε, and the sunlight is AM1.5G. The sphere is far smaller than the wavelength, and a value for a range is a mean over photon energy.", "r²SCAN misplaces the f levels of La, so the transitions from or to them are unreliable.", "The lowest plasmon is taken as the first energy at which ε₁ rises through zero with an ε₂ under 2, or under 5 if that zero is sharp. The strongest peak of energy loss can lie far higher. Over 8 eV ε₁ often grazes zero, so the plasmon can be many eV wide, and another zero could have counted. Its energy hasn't been tested against measurement."], "values": {"unscreened_plasma_energy_of_free_electrons_eV": 3.17, "least_unscreened_plasma_energy_over_polarisations_eV": 3.05, "polarisation_of_plasmon_and_onset": "none, as they are those of the mean ε", "lowest_plasmon_eV": 11.24, "interband_onset_eV": null, "reflectance_percent": {"450 nm": 44, "550 nm": 46, "633 nm": 47, "650 nm": 48}, "permittivity_at_633_nm": {"ε1": 0.61, "ε2": 15}, "interband_ε2": {"0.5 eV": 46, "0.75 eV": 32, "1 eV": 26, "1.25 eV": 24, "1.5 eV": 21, "2 eV": 14, "3 eV": 11, "5 eV": 8.0}, "colour_CIELAB": {"L*": 73, "a*": 1, "b*": 2, "C*": 2}, "sunlight_absorbed_by_an_opaque_piece_percent": 47, "daylight_through_a_10_nm_film_percent": 32, "width_of_hyperbolic_range_eV": 0.0, "absorption_of_a_small_sphere_in_water_um2_per_um3": {"400 to 700 nm": 18, "700 to 1350 nm": 6.9}, "mean_interband_ε2_from_800_to_2500_nm": 28}, "structure": {"cell": {"a": 14.695, "b": 4.376, "c": 7.193, "beta": 117.55}, "sites": [["La", "4i", 0.1411, 0, 0.7876], ["La", "4i", 0.3924, 0, 0.7102], ["Rh", "2a", 0, 0, 0], ["Pt", "4i", 0.2313, 0, 0.2429]], "relaxed_in": "r²SCAN", "starting_structure": "a calculated one from the Alexandria database"}, "ground_state": {"method": "r²SCAN", "program": "dft", "energy_above_hull_meV_per_atom": 53, "magnetic_order": "none"}, "notes_on_the_results": {"notes": ["The free electrons' plasma energy is 3.17 eV (3.4 at 15° from a, 3.1 along b and 3.0 at 13° from c). The mean ε₁ first rises through zero at 1.86 eV, but with an ε₂ of 15 that is too damped to count as a plasmon. The lowest zero that is sharp, or has little loss, is the plasmon at 11.24 eV.", "The mean ε₂ of the transitions between bands is already over 1 at 0.3 eV, the lowest energy that is looked at, so no onset is given. A clear window, in which it stays under 1 just above the plasmon, is looked for only where the plasmon lies under 5 eV.", "At 633 nm, by axis, ε is −0.72 + 18i at 15° from a, 0.70 + 11i along b and 1.9 + 15i at 13° from c. Depending on the polarisation, the reflectance runs from 43 to 53%, a contrast of 10 points.", "The absorption of a small sphere of it in water has no strong, clear peak between 0.5 and 5 eV, but rises to 68 μm² per μm³ by 5 eV. The sphere's plasmon needs ε₁ near −3.5 and a small ε₂.", "From 1.76 eV to 4.61 eV, ε₁ is negative for one polarisation and positive for another, and that is the widest of several such stretches. But to count as hyperbolic it has to be larger in size than ε₂ in both, and no such range is 0.05 eV wide. Within that stretch it comes nearest at 3.36 eV, where ε is −3.2 + 7.7i perpendicular to the bc plane and 3.9 + 9.5i along c."]}, "run_times": {"this_property": ["r²SCAN single point with independent-particle optics (7 atoms, 288 k-points, 144-point k-mesh for the optics, 169 bands, k·p interpolation between the k-points): 2.5 min on 4 vCPUs (AMD EPYC)."]}}